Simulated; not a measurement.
{"formula": "TiSn2O4", "space_group": "P4_2/mbc", "property": "orbital make-up of the electronic states", "method": {"name": "r²SCAN, with Löwdin's projections of the states", "program": "our DFT code", "known_error": "In our tests on 61 crystals, our DFT code and VASP agreed within 0.05 eV on a centre and 1 point on a share nine times in ten, but another choice of orbitals often changes a share by 10 to 60% of itself, and typically moves a centre by 0.1 eV, or by 0.3 for an early metal's d and 0.7 for a metal's p."}, "notes": ["Our DFT code projects the states on free atoms' orbitals, made orthogonal by Löwdin's method, and our own script averages over energy, so counts and shares are approximate.", "A shell's centre is the mean energy of the middle 80% of its filled states, over all its element's atoms, and its marks are the means around their 10% and 90% points. Its count includes its share of the bonds, so a formally empty shell has one too.", "What a shell has below the lowest energy that is counted, as in the 2s bands of N, O and F, is left out, so its count can be short.", "Energies are from the valence-band top, and states are counted down to −12 eV, or −17 for Sn 5s. A shell may have gaps between its marks, so its centre is a mean and needn't be a level. Weight in a distant band can pull a mark far out, and the centre too.", "The shares of the highest filled and the lowest empty state are means over any states that are degenerate with them. Those within 0.3 eV can differ, since a flatter band nearby can outweigh that state.", "The rest of the states lies in shells that aren't named, such as most elements' outer s, or in no orbital, as between the atoms. Most metals' empty p shells aren't projected on, so their neighbours' counts and shares take in part of that weight.", "These states are calculated without spin–orbit coupling, which would split Sn 5p.", "The remaining notes are on the crystal's structure and ground state.", "The gap in r²SCAN is typically 20 to 30% too narrow, by our tests."], "values": {"filled_shells": {"Ti 3d": {"electrons_per_atom": 1.9, "centre_eV": -4.71, "lower_mark_eV": -6.7, "upper_mark_eV": -2.1}, "Sn 5s": {"electrons_per_atom": 1.6, "centre_eV": -4.33, "lower_mark_eV": -8.0, "upper_mark_eV": -0.4}, "Sn 5p": {"electrons_per_atom": 1.2, "centre_eV": -3.61, "lower_mark_eV": -6.0, "upper_mark_eV": -0.8}, "O 2p": {"electrons_per_atom": 5.0, "centre_eV": -4.09, "lower_mark_eV": -6.6, "upper_mark_eV": -2.2}}, "shares_within_0.3_eV_of_the_valence_band_top_percent": {"Sn 5s": 41, "O 2p": 35, "Sn 5p": 17, "Ti 3d": 4, "the rest": 2}, "shares_within_0.3_eV_of_the_conduction_band_bottom_percent": {"Ti 3d": 81, "O 2p": 12, "Sn 5p": 3, "Sn 5s": 1, "the rest": 3}, "shares_of_the_highest_filled_state_percent": {"Sn 5s": 41, "O 2p": 40, "Sn 5p": 16, "Ti 3d": 1, "the rest": 2}, "shares_of_the_lowest_empty_state_percent": {"Ti 3d": 83, "O 2p": 8, "Sn 5p": 5, "Sn 5s": 1, "the rest": 3}}, "structure": {"cell": {"a": 8.533, "c": 5.923}, "sites": [["Ti", "4d", 0, 0.5, 0.25], ["Sn", "8h", 0.148, 0.1633, 0], ["O", "8g", 0.3366, 0.8366, 0.25], ["O", "8h", 0.0979, 0.6192, 0]], "relaxed_in": "r²SCAN", "starting_structure": "a calculated one from the Materials Project"}, "ground_state": {"method": "r²SCAN", "program": "our DFT code", "energy_above_hull_meV_per_atom": 22, "magnetic_order": "none"}, "run_times": {"this_property": ["Our DFT code, r²SCAN single point with density of states (28 atoms, 45 k-points, 490-point k-mesh for the density of states): 37 s on 16 vCPUs (AMD EPYC)."]}}